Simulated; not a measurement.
{"formula": "RbNaPa2S5", "space_group": "I4/mcm", "property": "relaxed structure and formation energy", "method": {"name": "r²SCAN+rVV10", "program": "dft", "known_error": "On compounds of Pa to Cm in our tests, with or without rVV10, it missed over 50 measured formation enthalpies by 0.07 to 0.08 eV per atom and 147 volumes by 2.2% on average. Its competing phases and elements may have used any of our builds. Put on one zero, their energies agreed within 0.13 meV per atom in nine of ten, but about one magnetic run in fifty ended in another state."}, "notes": ["A learned potential took the relaxation's first steps, and DFT finished it. No distortion of lower symmetry was looked for, except any that an order of spins or orbitals brings, so the crystal may be unstable against one.", "The hull is built from a list of measured and predicted phases of these elements, in the same method. Most of those were relaxed by a learned potential and then loosely by DFT, which in a few left the potential's cell as it was.", "In our tests the cohesive energies of Th to Cm missed by up to 1 eV per atom.", "A label such as S1 counts that element's sites, in the structure's order.", "The formation energy is relative to bcc Rb, bcc Na, tetragonal Pa and orthorhombic S₈.", "Our list of phases has no other structure of this formula, so none was compared.", "Few compounds of Pa have been made, so a missing competing phase is likelier than usual.", "A partly filled 5f shell has several states in r²SCAN, and a calculation can end in one that is up to 0.1 eV per atom above the lowest, with another gap and another ranking of the magnetic orders.", "The moments on protactinium are the spins alone, without the orbital moment, which opposes the spin and is usually as large or larger. The real moments on protactinium, and their order, may be quite different, or they may vanish.", "Protactinium has no stable isotope, so this crystal is radioactive.", "r²SCAN+rVV10 can give a metal moments that are too large, or that the real one lacks, and can choose the wrong order."], "caution": "Some of these results are doubtful; see the notes after them.", "values": {"formation_energy_eV_per_atom": -1.786, "energy_above_hull_meV_per_atom": 39, "cohesive_energy_eV_per_atom": 5.24, "band_gap_eV": 0.0, "states_at_fermi_level_per_eV_per_atom": 0.19, "unenhanced_sommerfeld_coefficient_mJ_per_K2_per_mol_of_atoms": 0.46, "density_g_per_cm3": 5.53, "volume_Å3_per_atom": 24.39, "magnetic_order": "ferromagnetic", "kind_of_order_is_decided_in_this_method": false, "net_moment_μB_per_formula_unit": 2.0, "formation_energy_with_spin_orbit_eV_per_atom": -1.793, "band_gap_with_spin_orbit_eV": 0.0, "states_at_fermi_level_with_spin_orbit_per_eV_per_atom": null, "dimensions_of_bonding": 3, "is_polar": false, "nearest_neighbours_Å": {"Na–S": 2.6, "Pa–S": 2.69, "Rb–S": 3.56}, "neighbours": {"Rb": "10 S (8 at 3.56 and 2 at 3.78 Å)", "Na": "4 S at 2.60 Å [NaS₄, with angles of 76 and 128°]", "Pa": "8 S (2 at 2.69, 2 at 2.86 and 4 at 2.92 Å) and 1 Pa at 3.44 Å", "S1": "4 Pa at 2.86 Å and 2 Rb at 3.78 Å", "S2": "1 Na at 2.60 Å, 3 Pa (1 at 2.69 and 2 at 2.92 Å) and 2 Rb at 3.56 Å"}, "shortest_distances_of_other_pairs_Å": {"Rb–Na": 3.81}, "lowest_mixture_of_other_formulas": [{"formula": "Rb2Pa2S5", "space_group": "Cmce", "share_of_atoms": 0.5, "formation_energy_eV_per_atom": -1.844, "structure_is_from": "Alexandria"}, {"formula": "Na2PaS3", "space_group": "C2/m", "share_of_atoms": 0.333, "formation_energy_eV_per_atom": -1.742, "structure_is_by_analogy": true}, {"formula": "PaS2", "space_group": "P-62m", "share_of_atoms": 0.167, "formation_energy_eV_per_atom": -1.935, "structure_is_by_analogy": true}], "energy_above_that_mixture_meV_per_atom": 39}, "structure": {"cell": {"a": 7.618, "c": 15.13}, "sites": [["Rb", "4a", 0, 0, 0.25], ["Na", "4b", 0, 0.5, 0.25], ["Pa", "8h", 0.1596, 0.6596, 0], ["S", "4c", 0, 0, 0], ["S", "16l", 0.1488, 0.6488, 0.3857]], "relaxed_in": "r²SCAN+rVV10", "before_relaxation": {"source": "a calculated one from the Alexandria database", "space_group": "I4/mcm", "cell": {"a": 7.656, "c": 15.366}, "sites": [["Rb", "4a", 0, 0, 0.25], ["Na", "4b", 0, 0.5, 0.25], ["Pa", "8h", 0.1609, 0.6609, 0], ["S", "4c", 0, 0, 0], ["S", "16l", 0.1465, 0.6465, 0.3882]]}}, "notes_on_the_results": {"notes": ["The values with spin–orbit coupling rest on a further run, with no atom moved and the spins started along c. All the others leave it out. With Pa to Cm we haven't tested the coupling's effect on the formation energy against measurement, and it can differ much between functionals and between programs. The states vary steeply with energy near the Fermi level, so their average can be far from the density at that level itself.", "The states at the Fermi level are averaged over about 0.1 eV. Its bands overlap so little that this average may be what gives it most of them, so they and the Sommerfeld coefficient are only rough.", "Another state ties with parallel spins, which are shown by convention.", "Through its 4 S, Na shares edges with 4 Pa, and corners with 4 Pa. Through its 8 S, Pa shares faces with 5 Pa, edges with 2 Na, and corners with 2 Na and 2 Pa. That count leaves out Rb.", "The magnetic order is undecided, since the lowest states are too close to rank with confidence.", "Any gap is under 0.05 eV, as the valence and conduction bands touch or nearly do. r²SCAN puts the filled 5f levels of protactinium too high and the empty ones too low, which can close a gap, and then makes its magnetic order unreliable.", "With spin–orbit coupling it has no gap, as the valence and conduction bands, of both spins together, touch.", "Its bands, in r²SCAN+rVV10, touch or overlap only slightly, and that functional can close a real gap."]}, "run_times": {"relaxation_and_ground_state": ["The learned potential PET-MAD, first guess at the structure, which DFT may not use (18 atoms): 13 s on 4 vCPUs (Intel Xeon).", "r²SCAN+rVV10 single point, 2 runs (18 atoms): 14 s (75 k-points, light settings) and 22 s (3×3×3 k-mesh, spin-polarised) on 4 vCPUs (Intel Xeon).", "r²SCAN+rVV10 single point, 15 runs (spin-polarised): from 6 s (18 atoms, 75 k-points, light settings) to 98 s (72 atoms, 32 k-points, light settings) on 16 vCPUs, summing to 7.4 min.", "r²SCAN+rVV10 relaxation, 2 runs (spin-polarised): 18 s (18 atoms, 5×5×5 k-mesh, 6 steps) and 27 s (36 atoms, 36 k-points, 5 steps) on 16 vCPUs (AMD EPYC).", "r²SCAN+rVV10 single point with band energies, 2 runs (18 atoms, 256 k-points, spin-polarised): 24 s (bands at 14 k-points) and 44 s (bands at 62 k-points) on 16 vCPUs (AMD EPYC).", "r²SCAN+rVV10 single point with density of states (18 atoms, 75 k-points, 600-point k-mesh for the density of states, spin-polarised): 30 s on 16 vCPUs (AMD EPYC).", "r²SCAN+rVV10+SOC single point with density of states (18 atoms, 75 k-points, 600-point k-mesh for the density of states): 56 s on 16 vCPUs (AMD EPYC).", "r²SCAN+rVV10+SOC single point with band energies (18 atoms, 75 k-points, bands at 12 k-points): 26 s on 16 vCPUs (AMD EPYC).", "Together these used 3.0 vCPU-hours."]}}